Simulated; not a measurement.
{"formula": "Sr2MgGa2", "space_group": "C2/m", "property": "electric field gradients and quadrupole couplings", "method": {"name": "r²SCAN", "program": "dft", "known_error": "In our tests on 74 crystals, 83 quadrupole couplings of various elements lay typically 10% from the measured ones, and within 25% four times in five, though small ones can be far off."}, "notes": ["The gradients are for atoms at rest. Vzz is the tensor's principal value of largest size. A coupling is the size of eQVzz/h, for the isotope's tabulated quadrupole moment Q (Stone, IAEA, INDC(NDS)-0833, 2021). A site's number counts its element's sites in the structure's order."], "caution": "Some of these results are doubtful; see the notes after them.", "structure": {"cell": {"a": 11.604, "b": 4.858, "c": 11.678, "beta": 119.22}, "sites": [["Sr", "4i", -0.0012, 0, 0.1788], ["Sr", "4i", 0.1916, 0, 0.6088], ["Mg", "4i", 0.2757, 0, 0.1288], ["Ga", "4i", 0.3728, 0, 0.9385], ["Ga", "4i", 0.491, 0, 0.604]], "relaxed_in": "r²SCAN", "starting_structure": "a calculated one from the Alexandria database"}, "values": {"sites": {"Sr1": {"Vzz_1e21_V_per_m2": 5.85, "asymmetry": 0.09, "isotope": "87Sr", "quadrupole_coupling_size_MHz": 43.2, "highest_NQR_line_MHz": 7.19}, "Sr2": {"Vzz_1e21_V_per_m2": -2.52, "asymmetry": 0.75, "isotope": "87Sr", "quadrupole_coupling_size_MHz": 18.6, "highest_NQR_line_MHz": 2.96}, "Mg": {"Vzz_1e21_V_per_m2": 0.25, "asymmetry": 0.79, "isotope": "25Mg", "quadrupole_coupling_size_MHz": 1.22, "highest_NQR_line_MHz": 0.335}, "Ga1": {"Vzz_1e21_V_per_m2": 2.02, "asymmetry": 0.04, "Vzz_axis": "at 59° to its shortest bond (to Ga)", "isotope": "69Ga", "quadrupole_coupling_size_MHz": 8.37, "highest_NQR_line_MHz": 4.19}, "Ga2": {"Vzz_1e21_V_per_m2": 5.5, "asymmetry": 0.67, "Vzz_axis": "at 84° to its shortest bond (to Ga)", "isotope": "69Ga", "quadrupole_coupling_size_MHz": 22.7, "highest_NQR_line_MHz": 12.2}}}, "ground_state": {"method": "r²SCAN", "program": "dft", "energy_above_hull_meV_per_atom": 40, "magnetic_order": "none"}, "notes_on_the_results": {"notes": ["By Löwdin's projections, Ga1's p orbital along the axis of Vzz holds 0.91 electrons, and the two across it 0.95 each on average; Ga2's p orbital along the axis of Vzz holds 0.83 electrons, and the two across it 0.87 each on average. These counts move charge from anions to cations, so they compare only between sites with like neighbours, and to about 0.03 electron. In our tests an imbalance of under 0.2 electron followed the gradient poorly.", "At Sr1, Sr2 and Mg, a coarser mesh of k-points may change the gradient by up to a quarter, or by 0.04 × 10²¹ V/m² where it is small."]}, "run_times": {"this_property": ["r²SCAN single point with electric field gradients, 2 runs (10 atoms): 25 s (800 k-points) and 45 s (1,512 k-points) on 16 vCPUs (AMD EPYC).", "r²SCAN single point (10 atoms, 300 k-points): 16 s on 16 vCPUs (AMD EPYC).", "Together these used 23 vCPU-minutes."]}}